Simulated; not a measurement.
{"formula": "CrFe4Al3", "space_group": "P4/mmm", "property": "relaxed structure and formation energy", "method": {"name": "r²SCAN", "program": "dft", "known_error": "On magnetic metals in our tests, it missed measured formation enthalpies by 0.08 eV per atom and volumes by 2% on average. Its competing phases and elements may have used any of our builds. Put on one zero, their energies agreed within 0.13 meV per atom in nine of ten, but about one magnetic run in fifty ended in another state."}, "notes": ["A learned potential took the relaxation's first steps, and DFT finished it. No distortion of lower symmetry was looked for, except any that an order of spins or orbitals brings, so the crystal may be unstable against one.", "The hull is built from a list of measured and predicted phases of these elements, in the same method. Most of those were relaxed by a learned potential and then loosely by DFT, which in a few left the potential's cell as it was.", "In our tests the cohesive energies of 22 transition metals missed by 0.4 eV per atom on average, and a compound carries its elements' errors in proportion.", "The states at the Fermi level are averaged over about 0.1 eV.", "A label such as Fe1 counts that element's sites, in the structure's order.", "The formation energy is relative to antiferromagnetic bcc Cr, ferromagnetic bcc Fe and fcc Al.", "Our list of phases has no other structure of this formula, so none was compared.", "r²SCAN puts the magnetic metals Cr, Fe and Co too low in energy beside many of their compounds, so one that has been made can seem unstable, most of all where that element is among its competing phases. In our tests, the formation energies of CoSb, Co₂P, Zr₂Co, HfCo₂, FeGe, FeSi and Cr₃Si lay about 0.1 to 0.2 eV per atom above measured ones, but those of Pt's alloys with Cr or Fe (CrPt₃, FePt, FePt₃ and Fe₃Pt) lay about as far below.", "r²SCAN can give a metal moments that are too large, or that the real one lacks, and can choose the wrong order."], "structure": {"cell": {"a": 2.935, "c": 11.323}, "sites": [["Cr", "1a", 0, 0, 0], ["Fe", "2h", 0.5, 0.5, 0.1168], ["Fe", "2h", 0.5, 0.5, 0.374], ["Al", "1b", 0, 0, 0.5], ["Al", "2g", 0, 0, 0.2498]], "relaxed_in": "r²SCAN", "before_relaxation": {"source": "a calculated one from the Alexandria database", "space_group": "P4/mmm", "cell": {"a": 2.835, "c": 11.509}, "sites": [["Cr", "1a", 0, 0, 0], ["Fe", "2h", 0.5, 0.5, 0.1176], ["Fe", "2h", 0.5, 0.5, 0.3749], ["Al", "1b", 0, 0, 0.5], ["Al", "2g", 0, 0, 0.2502]]}}, "values": {"formation_energy_eV_per_atom": -0.068, "energy_above_hull_meV_per_atom": 160, "cohesive_energy_eV_per_atom": 4.18, "band_gap_eV": 0.0, "states_at_fermi_level_per_eV_per_atom": 0.61, "unenhanced_sommerfeld_coefficient_mJ_per_K2_per_mol_of_atoms": 1.44, "density_g_per_cm3": 6.07, "volume_Å3_per_atom": 12.19, "magnetic_order": "antiferromagnetic", "kind_of_order_is_decided_in_this_method": true, "net_moment_μB_per_formula_unit": 0.0, "dimensions_of_bonding": 3, "is_polar": false, "nearest_neighbours_Å": {"Cr–Fe": 2.46, "Fe–Al": 2.51}, "neighbours": {"Cr": "8 Fe at 2.46 Å, 2 Al at 2.83 Å and 4 Cr at 2.93 Å", "Fe1": "4 Cr at 2.46 Å, 4 Al at 2.56 Å and 6 Fe (1 at 2.65, 1 at 2.91 and 4 at 2.93 Å)", "Fe2": "8 Al (4 at 2.51 and 4 at 2.52 Å) and 6 Fe (1 at 2.85, 1 at 2.91 and 4 at 2.93 Å)", "Al1": "8 Fe at 2.52 Å and 6 Al (2 at 2.83 and 4 at 2.93 Å)", "Al2": "8 Fe (4 at 2.51 and 4 at 2.56 Å), 1 Cr at 2.83 Å and 5 Al (1 at 2.83 and 4 at 2.93 Å)"}, "lowest_mixture_of_other_formulas": [{"formula": "Fe2Al", "space_group": "P-3m1", "share_of_atoms": 0.75, "formation_energy_eV_per_atom": -0.227, "structure_is_from": "Alexandria"}, {"formula": "CrAl", "space_group": "Pm-3m", "share_of_atoms": 0.25, "formation_energy_eV_per_atom": -0.232, "structure_is_by_analogy": true}], "energy_above_that_mixture_meV_per_atom": 160}, "run_times": {"relaxation_and_ground_state": ["The learned potential PET-OMat, first guess at the structure, which DFT may not use (8 atoms): 8 s on 4 vCPUs (AMD EPYC).", "r²SCAN single point, 3 runs (8 atoms, spin-polarised): from 19 s (400 k-points, light settings) to 1.9 min (98 k-points) on 4 vCPUs (AMD EPYC), summing to 2.6 min.", "r²SCAN relaxation, 6 runs (spin-polarised): from 10 s (8 atoms, 392 k-points, 2 steps) to 37 s (16 atoms, 196 k-points, 8 steps) on 16 vCPUs (AMD EPYC), summing to 2.1 min.", "r²SCAN single point, 30 runs: from 8 s (8 atoms, 484 k-points, light settings) to 76 s (8 atoms, 484 k-points, spin-polarised, light settings) on 4 vCPUs, summing to 13 min.", "r²SCAN single point, 16 runs (16 atoms, spin-polarised): from 9 s (256 k-points, light settings) to 22 s (576 k-points) on 16 vCPUs (AMD EPYC), summing to 3.6 min.", "r²SCAN single point with band energies (16 atoms, 576 k-points, bands at 121 k-points, spin-polarised): 30 s on 16 vCPUs (AMD EPYC).", "Together these used 2.7 vCPU-hours."]}}